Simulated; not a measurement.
{"formula": "HfFeRhGa", "space_group": "F-43m", "property": "a calculation that gave no result", "of": {"calculation": "the spins' linear response", "settings": {"transition": "Néel", "functional": "r2SCAN"}}, "method": {"name": "the spins' linear response, for the crystal as relaxed in r²SCAN", "program": "dft"}, "notes": ["The remaining notes are on the crystal's structure and ground state.", "r²SCAN puts the magnetic metals Cr, Fe and Co too low in energy beside many of their compounds, so one that has been made can seem unstable, most of all where that element is among its competing phases.", "r²SCAN can give a metal moments that are too large, or that the real one lacks, and can choose the wrong order."], "structure": {"cell": {"a": 6.139}, "sites": [["Hf", "4a", 0, 0, 0], ["Fe", "4c", 0.25, 0.25, 0.25], ["Rh", "4d", 0.75, 0.75, 0.75], ["Ga", "4b", 0.5, 0.5, 0.5]], "relaxed_in": "r²SCAN", "starting_structure": "a calculated one from the Open Quantum Materials Database"}, "ground_state": {"method": "r²SCAN", "program": "dft", "energy_above_hull_meV_per_atom": 107, "magnetic_order": "antiferromagnetic"}, "notes_on_the_results": {"notes": ["The calculation in r²SCAN gave no ordering temperature. The response couldn't be completed, as happens where a moment dies on the finer mesh or the state is unstable, so there are no values."]}, "run_times": {"this_calculation": ["r²SCAN single point (8 atoms, 108 k-points, spin-polarised, light settings): 12 s on 4 vCPUs (AMD EPYC).", "r²SCAN single point with exchange couplings, stopped by an error (8 atoms, 864 k-points, spin-polarised): 2.1 min on 16 vCPUs (AMD EPYC).", "Together these used 34 vCPU-minutes."]}}